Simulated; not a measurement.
{"formula": "Ag6SiO4(SeO4)", "space_group": "I4_1/amd", "property": "point defect", "of": {"defect": "C on O's site", "site": ["O", "16h", 0, 0.0577, 0.8231]}, "method": {"name": "r²SCAN supercell at one k-point, searched from several starting structures in PBEsol, corrected for its size, and set against HSE06's band edges", "program": "VASP 6.6.1, with our DFT code for the band edges and the permittivity, and pydefect 0.10.1 for the correction", "known_error": "Twenty-four acceptors' levels were 0.26 eV from measured ones on average, and mostly too deep; formation energies were 0.5 eV off for Schottky and Frenkel pairs, nearly all in halides, and a like calculation of neutral oxygen vacancies was 0.8 eV off; those tests had no host whose gap r²SCAN closes."}, "notes": ["Charges from +2 to −2 were calculated, in a supercell of 64 atoms whose images lie 9.9 Å apart. There, at one mean-value k-point, away from Γ, VASP relaxed 17 defect structures with PBEsol, and then, with r²SCAN, the best at each charge that the defect held. A relaxation stops, often at its first step in the second functional, once it is predicted to gain under 4 meV more in the first or 8 meV in the second, and that gain is counted. One that runs out of steps may have up to 50 meV left. The size correction (after Kumagai and Oba) uses a static permittivity of 8.2 to 9.0 by axis, from our DFT code's perturbation theory with r²SCAN. That functional gives this crystal next to no gap, so the permittivity is a rough one, from a coarse k-mesh that avoids the points of high symmetry. Of two sites it is on the one that is lowest at a charge of −2, by 0.09 eV in PBEsol. Its other charges were started only there, and on another site its levels may differ.", "Each charge's spin was chosen at a k-point that splits degenerate levels, and in PBEsol unless another came close there, so a higher one may be the true one. Only the nearest neighbours are listed, so longer bonds may be left out.", "The remaining notes are on the crystal's structure and ground state.", "r²SCAN puts Cu's and Ag's filled d levels too high, so such a compound's gap is typically 0.8 to 1.5 eV too narrow, and can close."], "caution": "Some of these results are doubtful; see the notes after them.", "values": {"host_band_gap_eV": 0.81, "stable_charges": [0], "transition_levels": [], "formation_energy_with_fermi_level_at_valence_band_top_eV": {"+2": 9.48, "0": 9.1, "-1": 10.19}, "formation_energy_with_fermi_level_in_mid_gap_eV": 9.1, "growth_for_these_energies": {"chemical_potentials_from_elements_at_0_K_eV": {"C": -3.65, "O": -0.47}, "in_equilibrium_with": ["solid Ag₃O from the Materials Project", "solid SiO₂ from the Materials Project", "solid Ag₂CO₃ from the Materials Project", "solid Ag₂SeO₃ from the Materials Project"]}}, "structure": {"origin_choice": 2, "cell": {"a": 7.024, "c": 18.122}, "sites": [["Ag", "8e", 0, 0.25, 0.111], ["Ag", "16f", 0.2022, 0, 0], ["Si", "4a", 0, 0.75, 0.125], ["Se", "4b", 0, 0.25, 0.375], ["O", "16h", 0, 0.057, 0.4268], ["O", "16h", 0, 0.0577, 0.8231]], "relaxed_in": "r²SCAN", "starting_structure": "a guess, made by putting other elements into another crystal's structure, and relaxing or resizing it with learned potentials"}, "ground_state": {"method": "r²SCAN", "program": "our DFT code", "energy_above_hull_meV_per_atom": 0, "magnetic_order": "none"}, "notes_on_the_results": {"notes": ["Aligned by the mean electrostatic potential, HSE06's valence-band top lies 0.68 eV below r²SCAN's, and its conduction-band bottom 0.12 eV above r²SCAN's, whose gap is 0.01 eV with the supercell's settings. Since its bands meet or nearly do, r²SCAN's edges needn't be the same states as HSE06's, so whatever rests on them is rough. Unless it is said below, a deep level stays put while those edges move, so its depth changes by that edge's shift.", "The defect is neutral at every Fermi level, with no level in the gap. No positive state was found to be stable in the gap (though the crossing (+1/0) lies only 0.17 eV inside the valence band). No negative state was found to be stable in the gap (though the crossing (0/−1) lies only 0.28 eV inside the conduction band).", "At a charge of 0, with two unpaired electrons and 44% of the atoms' spin on one C, one Ag and one O, it has 1 Si at 1.84 Å and 3 Ag at 2.07 to 2.12 Å, where O had 1 Si at 1.65 Å and 2 Ag at 2.20 Å, and one Ag atom has moved 0.9 Å off its site.", "At a charge of +2 it or the atoms near it can rearrange, but the best such structure that was found misses being stable by 0.38 eV where it comes nearest: it has 1 O at 1.24 Å and 2 Ag at 2.05 to 2.12 Å, where O had 1 Si at 1.65 Å and 2 Ag at 2.20 Å (of which 1 Si is now 2.64 Å away), and lies 0.5 Å off the site, and one O atom has moved 2.0 Å towards the defect's site.", "By these energies the crystal can't form from O₂ at 1000 K and 1 bar (−1.10 eV for O), so the growth that needs the least of that gas is taken, whether or not it is the best.", "The spin isn't settled, since with no unpaired electrons the charge of 0 lies only about 0.05 eV higher than with two.", "These numbers aren't settled, and are only for information. With the Fermi level at the valence-band top, the formation energy came out at 9.27 eV at a charge of +1.", "With the Fermi level at the valence-band top, the formation energy is 12.02 eV at a charge of −2. By these runs that charge is never stable, and in a larger cell the defect may not keep it."]}, "run_times": {"this_property": ["Our DFT code, r²SCAN single point (32 atoms, 32 k-points): 19 s on 4 vCPUs (AMD EPYC).", "Our DFT code, HSE06 single point, 2 runs (32 atoms, 32 k-points): 2.8 to 3.0 min each on 16 vCPUs (AMD EPYC).", "Our DFT code, HSE06 single point with band energies (32 atoms, 32 k-points, bands at 3 k-points): 2.7 min on 32 vCPUs (AMD EPYC).", "Our DFT code, r²SCAN single point with band energies (32 atoms, 75 k-points, bands at 4 k-points): 11 s on 16 vCPUs (AMD EPYC).", "Our DFT code, r²SCAN DFPT permittivity and Born charges with their ground state (32 atoms, 3×3×3 k-mesh): 12 min on 16 vCPUs (AMD EPYC).", "Our DFT code, r²SCAN DFPT Γ-point phonons with their ground state (32 atoms, 3×3×3 k-mesh): 43 min on 16 vCPUs (AMD EPYC).", "pydefect, finite-size charge corrections, 17 runs: 2 s each on 4 vCPUs (AMD EPYC), summing to 34 s.", "Its runs, timed or not, include those on the perfect crystal, and any on an element, but not those behind its hull of competing phases."]}}